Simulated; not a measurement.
{"formula": "CuCr2PaO8", "space_group": "I-4m2", "property": "magnetic ordering temperature, exchange couplings and magnons", "method": {"name": "r²SCAN+U (U = 3 eV on Cu and 1 eV on Cr) fit to collinear orders' energies, with a classical Monte Carlo", "program": "Our DFT code and UppASD 6.0.2", "known_error": "On oxides and fluorides with a U it was mostly too low, and came within a quarter of the measured ordering temperature for 7 of 9 in our first test but only 1 of 11 in a second, where it gave 0.1 to 2 times the measured one, and it was far too high for a ferromagnetic iodide."}, "notes": ["The couplings are from the energies of collinear orders, with the relaxed crystal held. 6 runs were made, in cells of up to 24 atoms. The k-meshes have 54 to 75 points.", "They are fitted to E = −Σ J e·e over pairs of unit vectors, so a positive J favours parallel spins. There are 3 couplings, out to 6.9 Å, which take in those of longer bonds. They have as many terms as there are energies, so nothing tests the fit.", "The magnons are from linear spin-wave theory without anisotropy.", "The Curie–Weiss temperature is much rougher than an ordering temperature, and can have the wrong sign where couplings compete.", "A coupling's neighbours are the number of such pairs that an atom of its first site has, on average.", "With the same couplings, quantum spins S would have mean-field and Curie–Weiss temperatures (S + 1)/S times as large as these classical ones.", "With a U the couplings and magnons may still be too strong. Classical spins order too low, which can hide that in the temperature.", "An element's sites are numbered as they come in the structure.", "The values leave out spin–orbit coupling.", "The remaining notes are on the crystal's structure and ground state.", "Few compounds of Pa have been made, so a missing competing phase is likelier than usual.", "r²SCAN+U can choose the wrong magnetic order, or give one to a crystal that really has none."], "values": {"neel_temperature_K": 6.5, "mean_field_temperature_K": 8.3, "curie_weiss_temperature_K": -3.4, "model_keeps_the_order": true, "magnon_bandwidth_meV": 2.9, "fastest_magnon_speed_km_per_s": 1.1, "slowest_magnon_speed_km_per_s": 0.66, "mean_spins_with_what_they_induce_μB": {"Cr1": 2.0}, "chief_couplings": [{"pair": "Cr1–Cr1", "distance_Å": 5.84, "neighbours": 8, "spins": "opposed", "J_meV": -0.19}, {"pair": "Cr1–Cr1", "distance_Å": 6.43, "neighbours": 2, "spins": "parallel", "J_meV": -0.04}, {"pair": "Cr1–Cr1", "distance_Å": 6.89, "neighbours": 4, "spins": "parallel", "J_meV": 0.18}]}, "structure": {"cell": {"a": 6.893, "c": 6.43}, "sites": [["Cu", "2a", 0, 0, 0], ["Cr", "2b", 0, 0, 0.5], ["Cr", "2c", 0, 0.5, 0.25], ["Pa", "2d", 0, 0.5, 0.75], ["O", "8i", 0.2032, 0, 0.3372], ["O", "8i", 0.3126, 0, 0.9113]], "relaxed_in": "r²SCAN+U (U = 3 eV on Cu and 1 eV on Cr)", "starting_structure": "a calculated one from the Alexandria database"}, "ground_state": {"method": "r²SCAN+U", "program": "our DFT code", "energy_above_hull_meV_per_atom": 155, "magnetic_order": "antiferromagnetic"}, "repeats": [{"of": "a fit to the energies of spin orders", "report": ["Exchange couplings from the energies of collinear orders, by VASP with r²SCAN+U, with the relaxed crystal held. 6 runs were made, in cells of up to 24 atoms. The k-meshes have 32 to 36 points.", "They are fitted to E = −Σ J e·e over pairs of unit vectors, so a positive J favours parallel spins. There are 3 couplings, out to 6.9 Å, which take in those of longer bonds. They have as many terms as there are energies, so nothing tests the fit. The spins are Cr1 2.0 μB, by the orders' net moments.", "The chief couplings in meV, each with the first atom's number of such neighbours and how their spins lie: Cr1–Cr1 −0.21 (8 at 5.84 Å, opposed), −0.03 (2 at 6.43 Å, parallel), +0.17 (4 at 6.89 Å, parallel).", "All of one atom's couplings add up to: Cr1 +2.30 meV. In such a sum each counts as positive where it favours this order. In the model, parallel spins lie 1.7 meV per spin above this order, with the structure held. A ground state's lead needn't agree, since there parallel spins relax a structure of their own.", "In the model this order is stable against every small turn, so no spiral, canting or other order lies lower.", "In a classical Monte Carlo (UppASD) it orders at 7.0 K, against 8.9 K in mean field. The Curie–Weiss temperature is −4.2 K for these classical spins, and would be (S + 1)/S times that for quantum spins S with the same magnons.", "Magnons, by UppASD's linear spin-wave theory without anisotropy: their band is 3.0 meV wide, and long waves travel at 1.2 km/s in the fastest direction and 0.76 in the slowest."], "run_times": {"this_calculation": ["UppASD, classical Heisenberg Monte Carlo temperature scan with the model's ground state and spin waves (2 spins and 14 couplings per cell, supercells of some thousands of spins): 25 s on 16 vCPUs (AMD EPYC)."]}}], "notes_on_the_results": {"notes": ["All of one atom's couplings add up to: Cr1 +2.14 meV. In such a sum each counts as positive where it favours this order. In the model, parallel spins lie 1.5 meV per spin above this order, with the structure held.", "In the model this order is stable against every small turn, so no spiral, canting or other order lies lower.", "The remaining notes are on the crystal's structure and ground state.", "In our tests on oxides of tetravalent or pentavalent Cr, so narrow a gap in r²SCAN with a U was typically a quarter of HSE06's. So it may be several times too narrow, though the only one that we could set against measurement was too wide."]}, "run_times": {"this_property": ["Our DFT code, r²SCAN+U single point, 2 runs (24 atoms, 54 k-points, spin-polarised): 85 s to 1.8 min each on 4 vCPUs (Intel Xeon).", "Our DFT code, r²SCAN+U single point, 4 runs (24 atoms, spin-polarised): from 36 s (75 k-points) to 54 s (60 k-points) on 16 vCPUs (Intel Xeon), summing to 3.1 min.", "UppASD, classical Heisenberg Monte Carlo temperature scan with the model's ground state and spin waves (2 spins and 14 couplings per cell, supercells of some thousands of spins): 18 s on 16 vCPUs (Intel Xeon).", "Together these used 67 vCPU-minutes."]}}